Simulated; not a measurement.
{"formula": "Hf4Ti3", "space_group": "P6_3/m", "property": "optical response and colour of a metal", "method": {"name": "r²SCAN", "program": "dft", "known_error": "In our tests on 21 metals, its reflectance near 633 nm missed the measured one by 4 percentage points in the median, but by 19 to 28 in copper, TiN and AuAl₂, and in an earlier test by 38 in VN."}, "notes": ["The spectrum is that of independent particles, without local fields or spin–orbit coupling. The free electrons' damping isn't calculated, but taken as 0.1 eV. The transitions between bands are smeared by 0.1 eV, and their lifetimes, which would smooth peaks and dips, are left out.", "A reflectance is a flat surface's at normal incidence, and the colour is that of its mirror reflection in daylight. They and ε are means over polarisations. The film is free-standing and has that mean ε, and the sunlight is AM1.5G. The sphere is far smaller than the wavelength, and a value for a range is a mean over photon energy.", "The lowest plasmon is taken as the first energy at which ε₁ rises through zero with an ε₂ under 2, or under 5 if that zero is sharp. The strongest peak of energy loss can lie far higher. Over 8 eV ε₁ often grazes zero, so the plasmon can be many eV wide, and another zero could have counted. Its energy hasn't been tested against measurement."], "structure": {"cell": {"a": 8.196, "c": 4.861}, "sites": [["Hf", "2c", "1/3", "2/3", 0.25], ["Hf", "6h", 0.4611, 0.0927, 0.25], ["Ti", "6h", 0.0405, 0.8172, 0.25]], "relaxed_in": "r²SCAN", "starting_structure": "a calculated one from the Alexandria database"}, "values": {"unscreened_plasma_energy_of_free_electrons_eV": 2.77, "least_unscreened_plasma_energy_over_polarisations_eV": 2.47, "polarisation_of_plasmon_and_onset": "along c", "lowest_plasmon_eV": 9.66, "interband_onset_eV": null, "reflectance_percent": {"450 nm": 56, "550 nm": 60, "633 nm": 58, "650 nm": 57}, "permittivity_at_633_nm": {"ε1": 1.7, "ε2": 28}, "interband_ε2": {"0.5 eV": 47, "0.75 eV": 46, "1 eV": 43, "1.25 eV": 37, "1.5 eV": 32, "2 eV": 28, "3 eV": 17, "5 eV": 8.1}, "colour_CIELAB": {"L*": 81, "a*": -1, "b*": 3, "C*": 3}, "sunlight_absorbed_by_an_opaque_piece_percent": 41, "daylight_through_a_10_nm_film_percent": 18, "width_of_hyperbolic_range_eV": 0.0, "absorption_of_a_small_sphere_in_water_um2_per_um3": {"400 to 700 nm": 12, "700 to 1350 nm": 4.0}, "mean_interband_ε2_from_800_to_2500_nm": 41}, "ground_state": {"method": "r²SCAN", "program": "dft", "energy_above_hull_meV_per_atom": 49, "magnetic_order": "none"}, "notes_on_the_results": {"notes": ["The free electrons' plasma energy is 2.77 eV (2.5 across c and 3.3 along c). The plasmon is given for light polarised along c, where the crystal conducts best. That polarisation's ε₁ first rises through zero at 0.44 eV, but with an ε₂ of 57 that is too damped to count as a plasmon. The lowest zero that is sharp, or has little loss, is the plasmon at 9.66 eV.", "For light polarised along c, the ε₂ of the transitions between bands is already over 1 at 0.3 eV, the lowest energy that is looked at, so no onset is given. A clear window, in which it stays under 1 just above the plasmon, is looked for only where the plasmon lies under 5 eV.", "At 633 nm, by axis, ε is 5.2 + 25i across c and −5.3 + 33i along c. Depending on the polarisation, it reflects 55% across c and 64% along c, a contrast of 9 points.", "The absorption of a small sphere of it in water has no strong, clear peak between 0.5 and 5 eV, but rises to 65 μm² per μm³ by 5 eV. The sphere's plasmon needs ε₁ near −3.5 and a small ε₂.", "From 0.97 eV to 2.22 eV, ε₁ is negative for one polarisation and positive for another, and that is the widest of several such stretches. But to count as hyperbolic it has to be larger in size than ε₂ in both, and no such range is 0.05 eV wide. Within that stretch it comes nearest at 1.99 eV, where ε is 5.0 + 26i across c and −6.8 + 32i along c."]}, "run_times": {"this_property": ["r²SCAN single point with independent-particle optics (14 atoms, 243 k-points, 294 bands, k·p interpolation between the k-points): 7.2 min on 4 vCPUs (Intel Xeon)."]}}